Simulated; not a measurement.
{"formula": "CaEu2Ag3Pb3", "space_group": "P-6m2", "property": "magnetic ground state among collinear orders", "method": {"name": "r²SCAN", "program": "dft", "known_error": "On compounds whose moments are Eu's in our tests, it told rightly whether a magnet has a net moment or is an antiferromagnet in 40 of 65, gave a net moment to 25 of the 51 antiferromagnets, and gave moments to all 6 that have no magnetic order. Its competing phases and elements may have used any of our builds. Put on one zero, their energies agreed within 0.13 meV per atom in nine of ten, but about one magnetic run in fifty ended in another state."}, "notes": ["The moments are spins alone, and a site's is that within a sphere whose radius is about 0.4 of its atom's shortest bond.", "The values with spin–orbit coupling rest on a further run, with no atom moved and the spins started along c. All the others leave it out.", "r²SCAN puts Eu's filled 4f levels too high, which narrows the gap of a compound of divalent Eu or closes it, and its volume can be 5% too small.", "r²SCAN can choose the wrong magnetic order in a metal."], "caution": "Some of these results are doubtful; see the notes after them.", "values": {"magnetic_order": "antiferromagnetic", "kind_of_order_is_decided_in_this_method": true, "net_moment_μB_per_formula_unit": 0.0, "site_moments_μB": {"Eu": [6.86, -6.86]}, "with_spin_orbit": {"sizes_of_spin_moments_μB": {"Eu": 6.82}}, "without_it_on_the_same_k_points": {"sizes_of_spin_moments_μB": {"Eu": 6.86}}, "list_of_orders": [{"order": "the ground state's order (spins opposed in none of the Eu–Eu pairs at 3.86 Å, 2/3 at 4.93 Å and none at 7.55 Å)", "energy_meV_per_magnetic_atom": -10.4}, {"order": "spins opposed in none of the Eu–Eu pairs at 3.86 Å, 2/3 at 4.93 Å and all at 7.55 Å", "energy_meV_per_magnetic_atom": -9.0}, {"order": "spins opposed in all of the Eu–Eu pairs at 3.86 Å, 2/3 at 4.93 Å and none at 7.55 Å", "energy_meV_per_magnetic_atom": -6.8}, {"order": "spins opposed in all of the Eu–Eu pairs at 3.86 Å, 2/3 at 4.93 Å and all at 7.55 Å", "energy_meV_per_magnetic_atom": -6.5}, {"order": "parallel spins", "energy_meV_per_magnetic_atom": 0}]}, "structure": {"cell": {"a": 4.933, "c": 11.412}, "sites": [["Ca", "1a", 0, 0, 0], ["Eu", "2g", 0, 0, 0.3307], ["Ag", "1d", "1/3", "2/3", 0.5], ["Ag", "2i", "2/3", "1/3", 0.1816], ["Pb", "1f", "2/3", "1/3", 0.5], ["Pb", "2h", "1/3", "2/3", 0.1456]], "relaxed_in": "r²SCAN", "starting_structure": "a calculated one, made by putting other elements into a structure from the Materials Project or the Crystallography Open Database and relaxing it with the learned potential PET-OMat"}, "ground_state": {"method": "r²SCAN", "program": "dft", "energy_above_hull_meV_per_atom": 0}, "notes_on_the_results": {"notes": ["By their coarse meshes of k-points, the list's energies can be several meV off.", "Spins are parallel out to 3.86 Å, and opposed in 2/3 of the Eu–Eu pairs at 4.93 Å and in 2/3 at 6.27 Å. The spins form alternating (100) layers, 4.3 Å apart.", "This is the lowest state found from eight collinear starts. The list's distances and energies, per Eu, are from rougher runs with fewer k-points, on the structure relaxed from parallel spins. With the full k-points, and relaxed only where that promised a gain, this state lies 8.6 meV per Eu below parallel spins. Relaxing this order promised next to no gain, so its structure is the one to which the parallel start relaxed. The list leaves out further states, from −5.1 up.", "By our own fit to the orders' energies, the couplings compete. So a non-collinear order, which this search leaves out, may be lower.", "Spin–orbit coupling takes the ground state's density of states at the Fermi level from 0.52 to 0.97 per eV per atom. So large a change may come from a sharp peak, and is then unreliable."]}}